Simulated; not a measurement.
{"material": "amorphous Nb₀.₇Hf₀.₃O₂.₃₅ on GaN", "family": "amorphous insulators on GaN and silicon carbide", "design": {"channel": "GaN", "host": "Nb", "guest": "Hf", "share": 0.3, "nitrogen": 0}, "what": "one periodic stack of amorphous Nb₀.₇Hf₀.₃O₂.₃₅ and GaN(0001), with two interfaces", "formula": "Ga120Hf9Nb22H18N120O82", "method": "Quenched from the melt with the learned potential PET-MAD, and partly relaxed in r²SCAN with the channel's inner planes held. The barriers use this stack's line-up, HSE06 edges for the channel, and dielectric-dependent PBE0 edges for the vibrating glass. The channel is two mirrored halves, whose backs are capped with hydrogen and face each other across a gap.", "check_against_measurements": {"summary": "Barriers for holes were compared with 18 photoemission values from three groups, mostly of simple oxides on GaN. A change of insulator within one group's values was 0.63 eV off, against 1.03 eV for predicting no change, but among the metal oxides alone it was hardly better than predicting no change. Barriers for electrons failed the same check (1.6 eV off, no better than no change), and oxynitrides, the interface's own dipole and the other properties are unchecked.", "properties": {"barrier for holes": {"bar": "missed, with an error in a change of 0.63 eV, where 0.5 was allowed and predicting no change gives 1.03", "least_change_taken_as_resolved": "0.65 eV"}}, "failed": {"barrier for electrons": "an error in a change of 1.63 eV, against a bar of 0.50 and 1.60 for predicting no change"}}, "known_limit": "Against 12 measured cases on GaN and SiC, ten of this method's conduction edges were within about 0.8 eV, as often high as low. MgO's was about 3 eV too low, and that of an oxide of Al and Ti 1.5 eV too high. So a change in the barrier for electrons between insulators was no better than predicting none.", "caveats": ["By our own rule, a cell is partly crystallised if its cations' strongest Bragg peak is over half a perfect crystal's. Glassy ones have 0.15 to 0.4 of it, and some lie between.", "The hybrid's gaps of these glasses can miss those of real films by about 2 eV either way. Silica's is 9.9 eV against a measured 8.9 (Afanas'ev and Stesmans, 2000), and MgO's barriers on GaN are 2.3 eV for holes and 0.1 for electrons, against a measured 1.2 and 2.8 (Supardan and colleagues, 2019)."], "quench_ps": 13.8, "partly_crystallised": false, "strongest_bragg_peak_of_the_cations": 0.433, "barriers_ev": {"electrons": 0.871, "holes": 1.51}, "r2scan_gap_at_one_k_point_ev": 2.309, "largest_force_left_ev_angstrom": 0.057, "structure_from_learned_potential": {"lattice_angstrom": [[9.567, 5.524, 0.0], [-9.567, 5.524, 0.0], [0.0, 0.0, 49.161]], "sites_fractional": [["Ga", 0.9997, 0.5007, 0.5707], ["Ga", 0.1625, 0.8309, 0.5702], ["Ga", 0.0, 0.0019, 0.5697], ["Ga", 0.1667, 0.334, 0.5712], ["Ga", 0.3296, 0.6678, 0.5702], ["Ga", 0.3301, 0.1666, 0.5684], ["Ga", 0.4976, 0.5062, 0.571], ["Ga", 0.6672, 0.8375, 0.5695], ["Ga", 0.4982, 0.9985, 0.5694], ["Ga", 0.6607, 0.3372, 0.5738], ["Ga", 0.8288, 0.67, 0.572], ["Ga", 0.836, 0.1722, 0.5704], ["N", 0.1625, 0.6662, 0.5565], ["N", 0.3311, 0.9982, 0.5575], ["N", 0.1641, 0.1683, 0.5566], ["N", 0.3294, 0.5009, 0.5577], ["N", 0.4987, 0.8327, 0.557], ["N", 0.498, 0.3372, 0.5582], ["N", 0.6659, 0.6699, 0.5569], ["N", 0.8338, 0.0046, 0.5571], ["N", 0.6657, 0.1719, 0.5594], ["N", 0.8299, 0.5009, 0.5598], ["N", 0.997, 0.8337, 0.5574], ["N", 0.0014, 0.3363, 0.5572], ["Ga", 0.166, 0.6663, 0.5176], ["Ga", 0.3326, 0.9991, 0.5177], ["Ga", 0.1658, 0.1672, 0.5175], ["Ga", 0.3327, 0.4999, 0.5181], ["Ga", 0.4998, 0.8326, 0.5176], ["Ga", 0.5006, 0.3347, 0.5183], ["Ga", 0.6669, 0.667, 0.5179], ["Ga", 0.8336, 0.0006, 0.5177], ["Ga", 0.6671, 0.1683, 0.5186], ["Ga", 0.8328, 0.5002, 0.519], ["Ga", 0.9992, 0.833, 0.518], ["Ga", 0.0009, 0.334, 0.5179], ["N", 0.0, 0.5, 0.5049], ["N", 0.1667, 0.8333, 0.5049], ["N", 0.0, 0.0, 0.5049], ["N", 0.1667, 0.3333, 0.5049], ["N", 0.3333, 0.6667, 0.5049], ["N", 0.3333, 0.1667, 0.5049], ["N", 0.5, 0.5, 0.5049], ["N", 0.6667, 0.8333, 0.5049], ["N", 0.5, 0.0, 0.5049], ["N", 0.6667, 0.3333, 0.5049], ["N", 0.8333, 0.6667, 0.5049], ["N", 0.8333, 0.1667, 0.5049], ["Ga", 0.0, 0.5, 0.4651], ["Ga", 0.1667, 0.8333, 0.4651], ["Ga", 0.0, 0.0, 0.4651], ["Ga", 0.1667, 0.3333, 0.4651], ["Ga", 0.3333, 0.6667, 0.4651], ["Ga", 0.3333, 0.1667, 0.4651], ["Ga", 0.5, 0.5, 0.4651], ["Ga", 0.6667, 0.8333, 0.4651], ["Ga", 0.5, 0.0, 0.4651], ["Ga", 0.6667, 0.3333, 0.4651], ["Ga", 0.8333, 0.6667, 0.4651], ["Ga", 0.8333, 0.1667, 0.4651], ["N", 0.1667, 0.6667, 0.452], ["N", 0.3333, 1.0, 0.452], ["N", 0.1667, 0.1667, 0.452], ["N", 0.3333, 0.5, 0.452], ["N", 0.5, 0.8333, 0.452], ["N", 0.5, 0.3333, 0.452], ["N", 0.6667, 0.6667, 0.452], ["N", 0.8333, 1.0, 0.452], ["N", 0.6667, 0.1667, 0.452], ["N", 0.8333, 0.5, 0.452], ["N", 0.0, 0.8333, 0.452], ["N", 1.0, 0.3333, 0.452], ["Ga", 0.1667, 0.6667, 0.4122], ["Ga", 0.3333, 1.0, 0.4122], ["Ga", 0.1667, 0.1667, 0.4122], ["Ga", 0.3333, 0.5, 0.4122], ["Ga", 0.5, 0.8333, 0.4122], ["Ga", 0.5, 0.3333, 0.4122], ["Ga", 0.6667, 0.6667, 0.4122], ["Ga", 0.8333, 1.0, 0.4122], ["Ga", 0.6667, 0.1667, 0.4122], ["Ga", 0.8333, 0.5, 0.4122], ["Ga", 0.0, 0.8333, 0.4122], ["Ga", 1.0, 0.3333, 0.4122], ["N", 0.0, 0.5, 0.3992], ["N", 0.1667, 0.8333, 0.3992], ["N", 0.0, 0.0, 0.3992], ["N", 0.1667, 0.3333, 0.3992], ["N", 0.3333, 0.6667, 0.3992], ["N", 0.3333, 0.1667, 0.3992], ["N", 0.5, 0.5, 0.3992], ["N", 0.6667, 0.8333, 0.3992], ["N", 0.5, 0.0, 0.3992], ["N", 0.6667, 0.3333, 0.3992], ["N", 0.8333, 0.6667, 0.3992], ["N", 0.8333, 0.1667, 0.3992], ["Ga", 0.0, 0.5, 0.3594], ["Ga", 0.1667, 0.8333, 0.3594], ["Ga", 0.0, 0.0, 0.3594], ["Ga", 0.1667, 0.3333, 0.3594], ["Ga", 0.3333, 0.6667, 0.3594], ["Ga", 0.3333, 0.1667, 0.3594], ["Ga", 0.5, 0.5, 0.3594], ["Ga", 0.6667, 0.8333, 0.3594], ["Ga", 0.5, 0.0, 0.3594], ["Ga", 0.6667, 0.3333, 0.3594], ["Ga", 0.8333, 0.6667, 0.3594], ["Ga", 0.8333, 0.1667, 0.3594], ["N", 0.1667, 0.6667, 0.3464], ["N", 0.3333, 1.0, 0.3464], ["N", 0.1667, 0.1667, 0.3464], ["N", 0.3333, 0.5, 0.3464], ["N", 0.5, 0.8333, 0.3464], ["N", 0.5, 0.3333, 0.3464], ["N", 0.6667, 0.6667, 0.3464], ["N", 0.8333, 1.0, 0.3464], ["N", 0.6667, 0.1667, 0.3464], ["N", 0.8333, 0.5, 0.3464], ["N", 0.0, 0.8333, 0.3464], ["N", 1.0, 0.3333, 0.3464], ["H", 0.3333, 1.0, 0.3256], ["H", 0.1667, 0.1667, 0.3256], ["H", 0.3333, 0.5, 0.3256], ["H", 0.5, 0.8333, 0.3256], ["H", 0.6667, 0.6667, 0.3256], ["H", 0.6667, 0.1667, 0.3256], ["H", 0.8333, 0.5, 0.3256], ["H", 0.0, 0.8333, 0.3256], ["H", 1.0, 0.3333, 0.3256], ["Ga", 0.9989, 0.4985, 0.0007], ["Ga", 0.1656, 0.8337, 0.999], ["Ga", 0.0001, 0.0014, 0.0009], ["Ga", 0.1643, 0.332, 0.0012], ["Ga", 0.3308, 0.6665, 0.002], ["Ga", 0.3313, 0.1684, 0.0006], ["Ga", 0.4968, 0.5003, 0.0023], ["Ga", 0.6688, 0.8367, 0.0005], ["Ga", 0.5003, 0.0001, 0.0013], ["Ga", 0.6636, 0.3394, 0.9982], ["Ga", 0.8331, 0.6693, 0.9999], ["Ga", 0.8346, 0.1689, 0.9994], ["N", 0.1625, 0.6677, 0.0135], ["N", 0.3317, 0.0004, 0.0126], ["N", 0.1651, 0.1664, 0.0141], ["N", 0.3296, 0.4996, 0.0138], ["N", 0.5012, 0.8335, 0.0137], ["N", 0.4976, 0.333, 0.0137], ["N", 0.6676, 0.6696, 0.0135], ["N", 0.8346, 0.0034, 0.0136], ["N", 0.6669, 0.1718, 0.0113], ["N", 0.8326, 0.5021, 0.0124], ["N", 0.0002, 0.8334, 0.0126], ["N", 0.9984, 0.3326, 0.0139], ["Ga", 0.1655, 0.6669, 0.0529], ["Ga", 0.3326, 0.9999, 0.0526], ["Ga", 0.1665, 0.1666, 0.0532], ["Ga", 0.3326, 0.4997, 0.0533], ["Ga", 0.5007, 0.8334, 0.0531], ["Ga", 0.5, 0.3328, 0.053], ["Ga", 0.6675, 0.6677, 0.053], ["Ga", 0.8338, 0.0009, 0.0529], ["Ga", 0.6675, 0.1682, 0.052], ["Ga", 0.8331, 0.5001, 0.0523], ["Ga", 0.0003, 0.8331, 0.0526], ["Ga", 0.9997, 0.3329, 0.053], ["N", 0.0, 0.5, 0.0658], ["N", 0.1667, 0.8333, 0.0658], ["N", 0.0, 0.0, 0.0658], ["N", 0.1667, 0.3333, 0.0658], ["N", 0.3333, 0.6667, 0.0658], ["N", 0.3333, 0.1667, 0.0658], ["N", 0.5, 0.5, 0.0658], ["N", 0.6667, 0.8333, 0.0658], ["N", 0.5, 0.0, 0.0658], ["N", 0.6667, 0.3333, 0.0658], ["N", 0.8333, 0.6667, 0.0658], ["N", 0.8333, 0.1667, 0.0658], ["Ga", 0.0, 0.5, 0.1057], ["Ga", 0.1667, 0.8333, 0.1057], ["Ga", 0.0, 0.0, 0.1057], ["Ga", 0.1667, 0.3333, 0.1057], ["Ga", 0.3333, 0.6667, 0.1057], ["Ga", 0.3333, 0.1667, 0.1057], ["Ga", 0.5, 0.5, 0.1057], ["Ga", 0.6667, 0.8333, 0.1057], ["Ga", 0.5, 0.0, 0.1057], ["Ga", 0.6667, 0.3333, 0.1057], ["Ga", 0.8333, 0.6667, 0.1057], ["Ga", 0.8333, 0.1667, 0.1057], ["N", 0.1667, 0.6667, 0.1187], ["N", 0.3333, 1.0, 0.1187], ["N", 0.1667, 0.1667, 0.1187], ["N", 0.3333, 0.5, 0.1187], ["N", 0.5, 0.8333, 0.1187], ["N", 0.5, 0.3333, 0.1187], ["N", 0.6667, 0.6667, 0.1187], ["N", 0.8333, 1.0, 0.1187], ["N", 0.6667, 0.1667, 0.1187], ["N", 0.8333, 0.5, 0.1187], ["N", 0.0, 0.8333, 0.1187], ["N", 1.0, 0.3333, 0.1187], ["Ga", 0.1667, 0.6667, 0.1585], ["Ga", 0.3333, 1.0, 0.1585], ["Ga", 0.1667, 0.1667, 0.1585], ["Ga", 0.3333, 0.5, 0.1585], ["Ga", 0.5, 0.8333, 0.1585], ["Ga", 0.5, 0.3333, 0.1585], ["Ga", 0.6667, 0.6667, 0.1585], ["Ga", 0.8333, 1.0, 0.1585], ["Ga", 0.6667, 0.1667, 0.1585], ["Ga", 0.8333, 0.5, 0.1585], ["Ga", 0.0, 0.8333, 0.1585], ["Ga", 1.0, 0.3333, 0.1585], ["N", 0.0, 0.5, 0.1715], ["N", 0.1667, 0.8333, 0.1715], ["N", 0.0, 0.0, 0.1715], ["N", 0.1667, 0.3333, 0.1715], ["N", 0.3333, 0.6667, 0.1715], ["N", 0.3333, 0.1667, 0.1715], ["N", 0.5, 0.5, 0.1715], ["N", 0.6667, 0.8333, 0.1715], ["N", 0.5, 0.0, 0.1715], ["N", 0.6667, 0.3333, 0.1715], ["N", 0.8333, 0.6667, 0.1715], ["N", 0.8333, 0.1667, 0.1715], ["Ga", 0.0, 0.5, 0.2113], ["Ga", 0.1667, 0.8333, 0.2113], ["Ga", 0.0, 0.0, 0.2113], ["Ga", 0.1667, 0.3333, 0.2113], ["Ga", 0.3333, 0.6667, 0.2113], ["Ga", 0.3333, 0.1667, 0.2113], ["Ga", 0.5, 0.5, 0.2113], ["Ga", 0.6667, 0.8333, 0.2113], ["Ga", 0.5, 0.0, 0.2113], ["Ga", 0.6667, 0.3333, 0.2113], ["Ga", 0.8333, 0.6667, 0.2113], ["Ga", 0.8333, 0.1667, 0.2113], ["N", 0.1667, 0.6667, 0.2243], ["N", 0.3333, 1.0, 0.2243], ["N", 0.1667, 0.1667, 0.2243], ["N", 0.3333, 0.5, 0.2243], ["N", 0.5, 0.8333, 0.2243], ["N", 0.5, 0.3333, 0.2243], ["N", 0.6667, 0.6667, 0.2243], ["N", 0.8333, 1.0, 0.2243], ["N", 0.6667, 0.1667, 0.2243], ["N", 0.8333, 0.5, 0.2243], ["N", 0.0, 0.8333, 0.2243], ["N", 1.0, 0.3333, 0.2243], ["H", 0.3333, 1.0, 0.2451], ["H", 0.1667, 0.1667, 0.2451], ["H", 0.3333, 0.5, 0.2451], ["H", 0.5, 0.8333, 0.2451], ["H", 0.6667, 0.6667, 0.2451], ["H", 0.6667, 0.1667, 0.2451], ["H", 0.8333, 0.5, 0.2451], ["H", 0.0, 0.8333, 0.2451], ["H", 1.0, 0.3333, 0.2451], ["O", 0.6963, 0.5569, 0.7318], ["O", 0.7087, 0.0433, 0.6522], ["O", 0.6605, 0.018, 0.7649], ["O", 0.0151, 0.4844, 0.6084], ["O", 0.3126, 0.6873, 0.9658], ["O", 0.1524, 0.024, 0.9188], ["O", 0.881, 0.3032, 0.6604], ["Nb", 0.2015, 0.2047, 0.938], ["O", 0.6289, 0.5342, 0.6546], ["Nb", 0.5644, 0.3511, 0.6462], ["O", 0.3941, 0.0269, 0.8559], ["O", 0.323, 0.3506, 0.9172], ["Nb", 0.6545, 0.5404, 0.9442], ["O", 0.5334, 0.1317, 0.6502], ["O", 0.3727, 0.565, 0.8686], ["O", 0.2467, 0.6329, 0.6963], ["O", 0.4284, 0.1037, 0.8068], ["Nb", 0.8856, 0.5305, 0.8965], ["O", 0.4625, 0.0917, 0.7432], ["Nb", 0.5277, 0.9844, 0.8913], ["O", 0.8303, 0.8456, 0.6507], ["O", 0.4922, 0.6185, 0.7127], ["O", 0.6781, 0.3633, 0.8295], ["Hf", 0.5864, 0.1603, 0.8351], ["O", 0.151, 0.3143, 0.9637], ["Nb", 0.2892, 0.9461, 0.8247], ["O", 0.0007, 0.7069, 0.9135], ["O", 0.5777, 0.6098, 0.9172], ["O", 0.3003, 0.6832, 0.6062], ["O", 0.7019, 0.8789, 0.9637], ["Hf", 0.654, 0.7187, 0.7371], ["O", 0.683, 0.0025, 0.9138], ["O", 0.3154, 0.8254, 0.6532], ["O", 0.6536, 0.3885, 0.9626], ["O", 0.9985, 0.5082, 0.8136], ["O", 0.641, 0.1555, 0.8743], ["O", 0.597, 0.7556, 0.7719], ["O", 0.4, 0.8299, 0.7312], ["O", 0.1633, 0.3158, 0.6092], ["O", 0.6559, 0.8831, 0.7182], ["Nb", 0.7016, 0.1914, 0.677], ["Hf", 0.4618, 0.7561, 0.6947], ["O", 0.6898, 0.8661, 0.607], ["O", 0.4801, 0.9748, 0.964], ["O", 0.1824, 0.4866, 0.9216], ["O", 0.86, 0.9558, 0.7976], ["O", 0.8908, 0.5522, 0.8598], ["Hf", 0.3866, 0.5656, 0.9088], ["O", 0.1175, 0.9322, 0.824], ["O", 0.3867, 0.9766, 0.913], ["O", 0.5335, 0.9846, 0.6893], ["O", 0.3018, 0.1506, 0.605], ["O", 0.0332, 0.7145, 0.7774], ["Nb", 0.1739, 0.6733, 0.7254], ["Nb", 0.8397, 0.5247, 0.8183], ["O", 0.8257, 0.6835, 0.961], ["Nb", 0.4005, 0.6866, 0.8398], ["Nb", 0.8562, 0.5983, 0.7503], ["O", 0.0064, 0.1749, 0.9234], ["Nb", 0.0222, 0.3444, 0.6329], ["O", 0.4962, 0.9737, 0.6065], ["O", 0.5046, 0.552, 0.6066], ["O", 0.1887, 0.5872, 0.7564], ["O", 0.8144, 0.6911, 0.6091], ["O", 0.3697, 0.2846, 0.6525], ["O", 0.7839, 0.4744, 0.7792], ["Hf", 0.8497, 0.0159, 0.6308], ["O", 0.4831, 0.8503, 0.8654], ["O", 0.3119, 0.185, 0.9638], ["O", 0.6316, 0.3486, 0.6114], ["O", 0.0233, 0.6793, 0.6522], ["O", 0.1586, 0.5057, 0.65], ["O", 0.3031, 0.857, 0.7858], ["O", 0.4122, 0.7598, 0.9169], ["O", 0.2965, 0.5724, 0.8107], ["O", 0.8485, 0.6956, 0.8158], ["Hf", 0.9851, 0.8138, 0.6334], ["O", 0.5752, 0.7706, 0.824], ["O", 0.66, 0.0495, 0.8184], ["O", 0.124, 0.7932, 0.6069], ["O", 0.178, 0.8521, 0.7272], ["O", 0.1675, 0.8379, 0.9597], ["Nb", 0.5033, 0.949, 0.6425], ["O", 0.8606, 0.7791, 0.7555], ["Nb", 0.341, 0.837, 0.944], ["Nb", 0.0186, 0.3578, 0.9373], ["O", 0.1657, 0.0128, 0.7706], ["O", 0.7297, 0.1869, 0.7149], ["O", 0.9961, 0.4635, 0.964], ["O", 0.5253, 0.7688, 0.6549], ["O", 0.7144, 0.4806, 0.9097], ["Nb", 0.6783, 0.915, 0.7959], ["O", 0.8673, 0.8788, 0.9194], ["O", 0.0294, 0.1781, 0.649], ["O", 0.9116, 0.3831, 0.9086], ["O", 0.8525, 0.1688, 0.9615], ["O", 0.6661, 0.3416, 0.6772], ["Nb", 0.5828, 0.0134, 0.7309], ["O", 0.8712, 0.1866, 0.6076], ["O", 0.0041, 0.0005, 0.6077], ["O", 0.2633, 0.7586, 0.8326], ["O", 0.0065, 0.9935, 0.9632], ["Hf", 0.6343, 0.6892, 0.6319], ["Nb", 0.286, 0.9612, 0.7563], ["Nb", 0.1716, 0.6711, 0.6327], ["O", 0.1395, 0.0004, 0.6503], ["Nb", 0.0147, 0.8655, 0.9347], ["O", 0.9722, 0.573, 0.7246], ["Nb", 0.2007, 0.1674, 0.6329], ["Hf", 0.9797, 0.8631, 0.7911], ["O", 0.5077, 0.5257, 0.9656], ["Nb", 0.8144, 0.006, 0.9377], ["Hf", 0.1732, 0.64, 0.7947]]}, "structure_after_r2scan": {"lattice_angstrom": [[9.567, 5.524, 0.0], [-9.567, 5.524, 0.0], [0.0, 0.0, 49.161]], "sites_fractional": [["Ga", 0.0008, 0.4981, 0.5707], ["Ga", 0.1637, 0.8285, 0.5702], ["Ga", 0.0015, 0.9998, 0.5696], ["Ga", 0.168, 0.3317, 0.5712], ["Ga", 0.3309, 0.666, 0.5702], ["Ga", 0.3311, 0.1647, 0.5684], ["Ga", 0.4986, 0.5036, 0.5706], ["Ga", 0.6682, 0.835, 0.5696], ["Ga", 0.4993, 0.9966, 0.5698], ["Ga", 0.6613, 0.3338, 0.5738], ["Ga", 0.8301, 0.6676, 0.5715], ["Ga", 0.8371, 0.1693, 0.5705], ["N", 0.1635, 0.6639, 0.5567], ["N", 0.3324, 0.9963, 0.5577], ["N", 0.1653, 0.1665, 0.5566], ["N", 0.3304, 0.4991, 0.5577], ["N", 0.4999, 0.8311, 0.5572], ["N", 0.4993, 0.3348, 0.5582], ["N", 0.667, 0.6682, 0.5569], ["N", 0.835, 0.0023, 0.5572], ["N", 0.6668, 0.1692, 0.5595], ["N", 0.8308, 0.498, 0.5598], ["N", 0.9986, 0.8317, 0.5574], ["N", 0.0024, 0.3339, 0.5573], ["Ga", 0.1661, 0.6661, 0.5177], ["Ga", 0.3329, 0.9988, 0.5178], ["Ga", 0.166, 0.1671, 0.5175], ["Ga", 0.3327, 0.4997, 0.5181], ["Ga", 0.4999, 0.8325, 0.5177], ["Ga", 0.5008, 0.3344, 0.5183], ["Ga", 0.667, 0.667, 0.5178], ["Ga", 0.8337, 0.0004, 0.5178], ["Ga", 0.6671, 0.1679, 0.5187], ["Ga", 0.8328, 0.4997, 0.519], ["Ga", 0.9995, 0.8328, 0.518], ["Ga", 0.001, 0.3337, 0.518], ["N", 0.0, 0.5, 0.5049], ["N", 0.1667, 0.8333, 0.5049], ["N", 0.0, 0.0, 0.5049], ["N", 0.1667, 0.3333, 0.5049], ["N", 0.3333, 0.6667, 0.5049], ["N", 0.3333, 0.1667, 0.5049], ["N", 0.5, 0.5, 0.5049], ["N", 0.6667, 0.8333, 0.5049], ["N", 0.5, 0.0, 0.5049], ["N", 0.6667, 0.3333, 0.5049], ["N", 0.8333, 0.6667, 0.5049], ["N", 0.8333, 0.1667, 0.5049], ["Ga", 0.0, 0.5, 0.4651], ["Ga", 0.1667, 0.8333, 0.4651], ["Ga", 0.0, 0.0, 0.4651], ["Ga", 0.1667, 0.3333, 0.4651], ["Ga", 0.3333, 0.6667, 0.4651], ["Ga", 0.3333, 0.1667, 0.4651], ["Ga", 0.5, 0.5, 0.4651], ["Ga", 0.6667, 0.8333, 0.4651], ["Ga", 0.5, 0.0, 0.4651], ["Ga", 0.6667, 0.3333, 0.4651], ["Ga", 0.8333, 0.6667, 0.4651], ["Ga", 0.8333, 0.1667, 0.4651], ["N", 0.1667, 0.6667, 0.452], ["N", 0.3333, 1.0, 0.452], ["N", 0.1667, 0.1667, 0.452], ["N", 0.3333, 0.5, 0.452], ["N", 0.5, 0.8333, 0.452], ["N", 0.5, 0.3333, 0.452], ["N", 0.6667, 0.6667, 0.452], ["N", 0.8333, 1.0, 0.452], ["N", 0.6667, 0.1667, 0.452], ["N", 0.8333, 0.5, 0.452], ["N", 0.0, 0.8333, 0.452], ["N", 1.0, 0.3333, 0.452], ["Ga", 0.1667, 0.6667, 0.4122], ["Ga", 0.3333, 1.0, 0.4122], ["Ga", 0.1667, 0.1667, 0.4122], ["Ga", 0.3333, 0.5, 0.4122], ["Ga", 0.5, 0.8333, 0.4122], ["Ga", 0.5, 0.3333, 0.4122], ["Ga", 0.6667, 0.6667, 0.4122], ["Ga", 0.8333, 1.0, 0.4122], ["Ga", 0.6667, 0.1667, 0.4122], ["Ga", 0.8333, 0.5, 0.4122], ["Ga", 0.0, 0.8333, 0.4122], ["Ga", 1.0, 0.3333, 0.4122], ["N", 0.0, 0.5, 0.3992], ["N", 0.1667, 0.8333, 0.3992], ["N", 0.0, 0.0, 0.3992], ["N", 0.1667, 0.3333, 0.3992], ["N", 0.3333, 0.6667, 0.3992], ["N", 0.3333, 0.1667, 0.3992], ["N", 0.5, 0.5, 0.3992], ["N", 0.6667, 0.8333, 0.3992], ["N", 0.5, 0.0, 0.3992], ["N", 0.6667, 0.3333, 0.3992], ["N", 0.8333, 0.6667, 0.3992], ["N", 0.8333, 0.1667, 0.3992], ["Ga", 0.0, 0.5, 0.3594], ["Ga", 0.1667, 0.8333, 0.3594], ["Ga", 0.0, 0.0, 0.3594], ["Ga", 0.1667, 0.3333, 0.3594], ["Ga", 0.3333, 0.6667, 0.3594], ["Ga", 0.3333, 0.1667, 0.3594], ["Ga", 0.5, 0.5, 0.3594], ["Ga", 0.6667, 0.8333, 0.3594], ["Ga", 0.5, 0.0, 0.3594], ["Ga", 0.6667, 0.3333, 0.3594], ["Ga", 0.8333, 0.6667, 0.3594], ["Ga", 0.8333, 0.1667, 0.3594], ["N", 0.1667, 0.6667, 0.3464], ["N", 0.3333, 1.0, 0.3464], ["N", 0.1667, 0.1667, 0.3464], ["N", 0.3333, 0.5, 0.3464], ["N", 0.5, 0.8333, 0.3464], ["N", 0.5, 0.3333, 0.3464], ["N", 0.6667, 0.6667, 0.3464], ["N", 0.8333, 1.0, 0.3464], ["N", 0.6667, 0.1667, 0.3464], ["N", 0.8333, 0.5, 0.3464], ["N", 0.0, 0.8333, 0.3464], ["N", 1.0, 0.3333, 0.3464], ["H", 0.3333, 1.0, 0.3256], ["H", 0.1667, 0.1667, 0.3256], ["H", 0.3333, 0.5, 0.3256], ["H", 0.5, 0.8333, 0.3256], ["H", 0.6667, 0.6667, 0.3256], ["H", 0.6667, 0.1667, 0.3256], ["H", 0.8333, 0.5, 0.3256], ["H", 0.0, 0.8333, 0.3256], ["H", 1.0, 0.3333, 0.3256], ["Ga", 0.0005, 0.4975, 0.0005], ["Ga", 0.1674, 0.833, 0.9988], ["Ga", 0.0018, 0.0011, 0.0003], ["Ga", 0.166, 0.3312, 0.0011], ["Ga", 0.3332, 0.6671, 0.0016], ["Ga", 0.3328, 0.1674, 0.0009], ["Ga", 0.4991, 0.5002, 0.0012], ["Ga", 0.6709, 0.8366, 0.0004], ["Ga", 0.5017, 0.9996, 0.0014], ["Ga", 0.6653, 0.3383, 0.9985], ["Ga", 0.8355, 0.6688, 0.9998], ["Ga", 0.8371, 0.1684, 0.9991], ["N", 0.1646, 0.6672, 0.0132], ["N", 0.333, 0.9994, 0.0127], ["N", 0.1662, 0.1655, 0.014], ["N", 0.3323, 0.4998, 0.0133], ["N", 0.5034, 0.8335, 0.0136], ["N", 0.4991, 0.3333, 0.0135], ["N", 0.6695, 0.669, 0.0131], ["N", 0.8368, 0.0032, 0.0135], ["N", 0.6691, 0.1711, 0.0113], ["N", 0.8348, 0.5018, 0.0124], ["N", 0.0023, 0.8336, 0.0124], ["N", 0.0004, 0.3322, 0.0139], ["Ga", 0.1658, 0.6669, 0.0527], ["Ga", 0.3326, 0.9997, 0.0526], ["Ga", 0.1664, 0.1664, 0.0532], ["Ga", 0.333, 0.4997, 0.053], ["Ga", 0.5009, 0.8333, 0.0531], ["Ga", 0.5001, 0.3332, 0.0529], ["Ga", 0.6675, 0.6674, 0.0527], ["Ga", 0.8342, 0.0009, 0.0528], ["Ga", 0.6678, 0.1681, 0.0521], ["Ga", 0.8335, 0.5003, 0.0524], ["Ga", 0.0005, 0.8333, 0.0525], ["Ga", 0.9999, 0.3329, 0.053], ["N", 0.0, 0.5, 0.0658], ["N", 0.1667, 0.8333, 0.0658], ["N", 0.0, 0.0, 0.0658], ["N", 0.1667, 0.3333, 0.0658], ["N", 0.3333, 0.6667, 0.0658], ["N", 0.3333, 0.1667, 0.0658], ["N", 0.5, 0.5, 0.0658], ["N", 0.6667, 0.8333, 0.0658], ["N", 0.5, 0.0, 0.0658], ["N", 0.6667, 0.3333, 0.0658], ["N", 0.8333, 0.6667, 0.0658], ["N", 0.8333, 0.1667, 0.0658], ["Ga", 0.0, 0.5, 0.1057], ["Ga", 0.1667, 0.8333, 0.1057], ["Ga", 0.0, 0.0, 0.1057], ["Ga", 0.1667, 0.3333, 0.1057], ["Ga", 0.3333, 0.6667, 0.1057], ["Ga", 0.3333, 0.1667, 0.1057], ["Ga", 0.5, 0.5, 0.1057], ["Ga", 0.6667, 0.8333, 0.1057], ["Ga", 0.5, 0.0, 0.1057], ["Ga", 0.6667, 0.3333, 0.1057], ["Ga", 0.8333, 0.6667, 0.1057], ["Ga", 0.8333, 0.1667, 0.1057], ["N", 0.1667, 0.6667, 0.1187], ["N", 0.3333, 1.0, 0.1187], ["N", 0.1667, 0.1667, 0.1187], ["N", 0.3333, 0.5, 0.1187], ["N", 0.5, 0.8333, 0.1187], ["N", 0.5, 0.3333, 0.1187], ["N", 0.6667, 0.6667, 0.1187], ["N", 0.8333, 1.0, 0.1187], ["N", 0.6667, 0.1667, 0.1187], ["N", 0.8333, 0.5, 0.1187], ["N", 0.0, 0.8333, 0.1187], ["N", 1.0, 0.3333, 0.1187], ["Ga", 0.1667, 0.6667, 0.1585], ["Ga", 0.3333, 1.0, 0.1585], ["Ga", 0.1667, 0.1667, 0.1585], ["Ga", 0.3333, 0.5, 0.1585], ["Ga", 0.5, 0.8333, 0.1585], ["Ga", 0.5, 0.3333, 0.1585], ["Ga", 0.6667, 0.6667, 0.1585], ["Ga", 0.8333, 1.0, 0.1585], ["Ga", 0.6667, 0.1667, 0.1585], ["Ga", 0.8333, 0.5, 0.1585], ["Ga", 0.0, 0.8333, 0.1585], ["Ga", 1.0, 0.3333, 0.1585], ["N", 0.0, 0.5, 0.1715], ["N", 0.1667, 0.8333, 0.1715], ["N", 0.0, 0.0, 0.1715], ["N", 0.1667, 0.3333, 0.1715], ["N", 0.3333, 0.6667, 0.1715], ["N", 0.3333, 0.1667, 0.1715], ["N", 0.5, 0.5, 0.1715], ["N", 0.6667, 0.8333, 0.1715], ["N", 0.5, 0.0, 0.1715], ["N", 0.6667, 0.3333, 0.1715], ["N", 0.8333, 0.6667, 0.1715], ["N", 0.8333, 0.1667, 0.1715], ["Ga", 0.0, 0.5, 0.2113], ["Ga", 0.1667, 0.8333, 0.2113], ["Ga", 0.0, 0.0, 0.2113], ["Ga", 0.1667, 0.3333, 0.2113], ["Ga", 0.3333, 0.6667, 0.2113], ["Ga", 0.3333, 0.1667, 0.2113], ["Ga", 0.5, 0.5, 0.2113], ["Ga", 0.6667, 0.8333, 0.2113], ["Ga", 0.5, 0.0, 0.2113], ["Ga", 0.6667, 0.3333, 0.2113], ["Ga", 0.8333, 0.6667, 0.2113], ["Ga", 0.8333, 0.1667, 0.2113], ["N", 0.1667, 0.6667, 0.2243], ["N", 0.3333, 1.0, 0.2243], ["N", 0.1667, 0.1667, 0.2243], ["N", 0.3333, 0.5, 0.2243], ["N", 0.5, 0.8333, 0.2243], ["N", 0.5, 0.3333, 0.2243], ["N", 0.6667, 0.6667, 0.2243], ["N", 0.8333, 1.0, 0.2243], ["N", 0.6667, 0.1667, 0.2243], ["N", 0.8333, 0.5, 0.2243], ["N", 0.0, 0.8333, 0.2243], ["N", 1.0, 0.3333, 0.2243], ["H", 0.3333, 1.0, 0.2451], ["H", 0.1667, 0.1667, 0.2451], ["H", 0.3333, 0.5, 0.2451], ["H", 0.5, 0.8333, 0.2451], ["H", 0.6667, 0.6667, 0.2451], ["H", 0.6667, 0.1667, 0.2451], ["H", 0.8333, 0.5, 0.2451], ["H", 0.0, 0.8333, 0.2451], ["H", 1.0, 0.3333, 0.2451], ["O", 0.7471, 0.5688, 0.7278], ["O", 0.7101, 0.033, 0.6522], ["O", 0.6919, 0.0035, 0.7653], ["O", 0.0162, 0.478, 0.6084], ["O", 0.3215, 0.6869, 0.9651], ["O", 0.157, 0.0181, 0.9188], ["O", 0.8818, 0.2914, 0.6598], ["Nb", 0.2031, 0.1975, 0.9383], ["O", 0.6357, 0.5231, 0.6539], ["Nb", 0.5667, 0.3384, 0.6465], ["O", 0.4028, 0.0083, 0.8574], ["O", 0.3288, 0.3449, 0.9185], ["Nb", 0.6643, 0.5368, 0.9438], ["O", 0.5325, 0.1155, 0.6521], ["O", 0.3885, 0.5526, 0.8725], ["O", 0.2779, 0.6269, 0.699], ["O", 0.418, 0.0647, 0.807], ["Nb", 0.889, 0.5229, 0.8952], ["O", 0.4898, 0.0754, 0.748], ["Nb", 0.5397, 0.9763, 0.891], ["O", 0.8345, 0.8381, 0.6504], ["O", 0.5281, 0.6129, 0.7131], ["O", 0.6854, 0.3381, 0.8247], ["Hf", 0.5903, 0.1393, 0.8336], ["O", 0.1545, 0.3102, 0.9638], ["Nb", 0.2864, 0.9063, 0.8293], ["O", 0.0051, 0.7048, 0.9116], ["O", 0.5935, 0.6115, 0.9171], ["O", 0.3026, 0.6754, 0.6065], ["O", 0.7065, 0.8758, 0.9637], ["Hf", 0.691, 0.719, 0.7364], ["O", 0.6945, 0.0005, 0.9139], ["O", 0.3178, 0.8159, 0.6537], ["O", 0.6585, 0.3848, 0.9628], ["O", 0.9971, 0.4648, 0.8152], ["O", 0.6529, 0.1431, 0.8724], ["O", 0.6245, 0.7412, 0.7719], ["O", 0.4341, 0.814, 0.7335], ["O", 0.1654, 0.3115, 0.6092], ["O", 0.689, 0.8796, 0.7177], ["Nb", 0.706, 0.1789, 0.6775], ["Hf", 0.4918, 0.7488, 0.6959], ["O", 0.6927, 0.859, 0.6071], ["O", 0.4821, 0.9748, 0.9642], ["O", 0.189, 0.4838, 0.9229], ["O", 0.8737, 0.9391, 0.802], ["O", 0.8875, 0.53, 0.8587], ["Hf", 0.3978, 0.563, 0.9126], ["O", 0.1159, 0.8921, 0.8302], ["O", 0.3995, 0.9735, 0.9127], ["O", 0.547, 0.9724, 0.6914], ["O", 0.3032, 0.1473, 0.6049], ["O", 0.0295, 0.676, 0.7858], ["Nb", 0.2229, 0.6715, 0.7305], ["Nb", 0.8481, 0.5028, 0.8145], ["O", 0.8349, 0.6811, 0.9607], ["Nb", 0.4137, 0.6662, 0.843], ["Nb", 0.8889, 0.5941, 0.7503], ["O", 0.0122, 0.1715, 0.9232], ["Nb", 0.0244, 0.338, 0.6324], ["O", 0.4979, 0.9677, 0.6068], ["O", 0.5078, 0.5439, 0.6063], ["O", 0.2133, 0.5672, 0.7607], ["O", 0.8178, 0.6855, 0.6086], ["O", 0.3729, 0.2764, 0.6528], ["O", 0.7929, 0.4524, 0.7759], ["Hf", 0.853, 0.0085, 0.631], ["O", 0.4993, 0.8393, 0.8656], ["O", 0.3124, 0.1764, 0.9641], ["O", 0.6313, 0.3334, 0.6117], ["O", 0.0242, 0.6707, 0.6518], ["O", 0.1585, 0.499, 0.6506], ["O", 0.3058, 0.822, 0.7913], ["O", 0.4215, 0.7591, 0.9171], ["O", 0.3059, 0.5445, 0.8152], ["O", 0.838, 0.666, 0.8168], ["Hf", 0.9895, 0.8075, 0.6332], ["O", 0.583, 0.7491, 0.8246], ["O", 0.6578, 0.0245, 0.8174], ["O", 0.1286, 0.7899, 0.6069], ["O", 0.2181, 0.8439, 0.7386], ["O", 0.1691, 0.834, 0.9595], ["Nb", 0.5048, 0.9358, 0.6425], ["O", 0.8919, 0.7722, 0.7581], ["Nb", 0.3464, 0.8375, 0.9437], ["Nb", 0.0229, 0.3548, 0.9377], ["O", 0.1754, 0.9944, 0.7775], ["O", 0.7452, 0.1782, 0.7152], ["O", 0.9989, 0.4617, 0.9639], ["O", 0.5325, 0.7583, 0.6549], ["O", 0.7193, 0.4724, 0.9097], ["Nb", 0.6919, 0.8927, 0.7972], ["O", 0.8715, 0.8728, 0.9191], ["O", 0.033, 0.1714, 0.6488], ["O", 0.9199, 0.3804, 0.9083], ["O", 0.8592, 0.1671, 0.9615], ["O", 0.6695, 0.3284, 0.6774], ["Nb", 0.6088, 0.007, 0.7326], ["O", 0.8733, 0.1793, 0.6076], ["O", 0.007, 0.9953, 0.6076], ["O", 0.2614, 0.7226, 0.8379], ["O", 0.0072, 0.9927, 0.9625], ["Hf", 0.6398, 0.6788, 0.6315], ["Nb", 0.3177, 0.9655, 0.7668], ["Nb", 0.174, 0.6634, 0.6331], ["O", 0.1425, 0.993, 0.6503], ["Nb", 0.018, 0.8569, 0.9339], ["O", 0.02, 0.5829, 0.7274], ["Nb", 0.2028, 0.1605, 0.6333], ["Hf", 0.9848, 0.8388, 0.7961], ["O", 0.5123, 0.5229, 0.9643], ["Nb", 0.8247, 0.0023, 0.9382], ["Hf", 0.1769, 0.6026, 0.7989]]}, "definitions": "The barrier for holes is the channel's valence edge less the insulator's, and that for electrons is the insulator's conduction edge less the channel's. By our own rule, the glass's valence edge passes over one filled level for every 20 anions, which in oxides usually puts it 0.2 to 0.7 eV under the highest, and with nitrogen can put it further. Its conduction edge passes over up to as many empty levels that are spread over fewer than ten atoms.", "run_times": ["r²SCAN and HSE06 on the channel's crystal (4 atoms): 11 s on 16 vCPUs (Intel Xeon).", "melt, quench and vibrations of the glass with PET-MAD, 6 runs (97 atoms): 1,146 to 1,656 s each on 4 vCPUs (Intel Xeon).", "r²SCAN relaxation of the glass in the DFT code, 6 runs (97 atoms): 334 to 784 s each on 16 vCPUs (AMD EPYC).", "levels of the glass in the DFT code, once with HSE06 and twice with dielectric-dependent PBE0, 6 runs (97 atoms): 303 to 665 s each on 16 vCPUs (AMD EPYC, Intel Xeon).", "melt and quench of the insulator on the channel with PET-MAD, 10 runs (281 atoms): 1,244 to 2,333 s each on 16 vCPUs (AMD EPYC).", "r²SCAN relaxation of the stack in the DFT code, 10 runs (371 atoms): 464 to 2,233 s each on 16 vCPUs (AMD EPYC, Intel Xeon)."]}